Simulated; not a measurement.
{"formula": "CaTa2O6", "space_group": "C2/m", "property": "elastic stiffness", "method": {"name": "r²SCAN, from the stresses under strains of about 1% with the atoms relaxed, at 0 K", "program": "dft", "known_error": "In our tests of r²SCAN on semiconductors and insulators without moments, the bulk modulus was typically 6% from the measured one (167 crystals), and the shear modulus 4%, mostly too high (57)."}, "notes": ["The constants are the independent ones, in Voigt's notation, with x along a and y in the plane of a and b.", "The first three moduli are a polycrystal's, as Hill's means of Reuss's and Voigt's bounds, and they give the sound speeds and the Debye temperature. The hydrostatic bulk modulus is a single crystal's, in the limit of zero pressure. The minimum conductivity is Cahill's estimate of what vibrations alone would carry in the same solid fully disordered, at high temperature, and isn't the crystal's.", "An elastically stable crystal can still have unstable vibrations.", "The values leave out spin–orbit coupling.", "The remaining notes are on the crystal's structure and ground state.", "In a wide-gap oxide of Ti, V, Nb, Ta, Mo or W, the gap in r²SCAN is typically 0 to 15% below the measured edge of absorption, by our tests."], "values": {"bulk_modulus_GPa": 108, "shear_modulus_GPa": 56.6, "young_modulus_GPa": 145, "poisson_ratio": 0.28, "elastically_stable": true, "elastic_constants_GPa": {"C11": 176, "C12": 85.0, "C13": 75.9, "C22": 282, "C23": 50.7, "C33": 137, "C44": 53.7, "C55": 71.5, "C66": 51.0, "C15": 27.7, "C25": 6.5, "C35": 0.3, "C46": 12.9}, "density_g_per_cm3": 6.68, "hydrostatic_bulk_modulus_GPa": 103, "bulk_modulus_bounds_GPa": [103, 113], "shear_modulus_bounds_GPa": [52.4, 60.8], "universal_anisotropy_index": 0.9, "bulk_over_shear_modulus": 1.91, "young_moduli_along_x_y_z_GPa": [112, 239, 101], "linear_compressibilities_along_x_y_z_per_TPa": [2.82, 1.81, 5.08], "longitudinal_sound_speed_km_per_s": 5.24, "transverse_sound_speed_km_per_s": 2.91, "mean_sound_speed_km_per_s": 3.24, "debye_temperature_K": 403, "minimum_lattice_thermal_conductivity_W_per_m_K": 1.1}, "structure": {"cell": {"a": 9.976, "b": 3.817, "c": 7.241, "beta": 116.1}, "sites": [["Ca", "2a", 0, 0, 0], ["Ta", "4i", 0.1785, 0, 0.626], ["O", "4i", 0.0158, 0, 0.6862], ["O", "4i", 0.2995, 0, 0.4336], ["O", "4i", 0.3369, 0, 0.8786]], "relaxed_in": "r²SCAN", "starting_structure": "a calculated one from the Alexandria database"}, "ground_state": {"method": "r²SCAN", "program": "dft", "energy_above_hull_meV_per_atom": 46, "magnetic_order": "none"}, "notes_on_the_results": {"notes": ["The remaining notes are on the crystal's structure and ground state.", "The crystal lies 46 meV per atom above another structure of this formula, a measured one (COD 9012587) in space group Pnma."]}, "run_times": {"this_property": ["r²SCAN relaxation in a fixed cell for the elastic constants, 9 runs (9 atoms, 180 k-points): from 7 s (2 steps) to 18 s (5 steps) on 16 vCPUs (AMD EPYC), summing to 1.7 min."]}}